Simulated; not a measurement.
{"formula": "MgAl2O4", "space_group": "Fd-3m", "property": "effective masses", "method": {"name": "r²SCAN without spin–orbit coupling or phonons, as the bare bands' conductivity masses, averaged over each edge's carriers at 300 K", "program": "The DFT code and BoltzTraP2 26.3.1"}, "notes": ["The distance to the next band is the least at one k-point, among the states within 0.1 eV of the edge.", "Coordinates of k are in the reciprocal axes of the conventional cell.", "The remaining notes are on the crystal's structure and ground state.", "The gap in r²SCAN is typically 20 to 30% too narrow, by our tests."], "caution": "Some of these results are doubtful; see the notes after them.", "values": {"electron_mass_mₑ": 0.4, "electron_density_of_states_mass_mₑ": 0.4, "effective_density_of_conduction_states_at_300_K_per_cm3": 6.2e+18, "conduction_bottom_at": "Γ", "distance_to_the_next_conduction_band_eV": 2.79, "hole_mass_mₑ": 3.7, "hole_density_of_states_mass_mₑ": 16, "effective_density_of_valence_states_at_300_K_per_cm3": 1.6e+21, "valence_top_at": "near k = (0.24, 0.24, 0.05)", "distance_to_the_next_valence_band_eV": 0.0}, "structure": {"origin_choice": 2, "cell": {"a": 8.084}, "sites": [["Mg", "8a", 0.125, 0.125, 0.125], ["Al", "16d", 0.5, 0.5, 0.5], ["O", "32e", 0.2636, 0.2636, 0.2636]], "relaxed_in": "r²SCAN", "starting_structure": "a measured one from the Crystallography Open Database"}, "ground_state": {"method": "r²SCAN", "program": "dft", "energy_above_hull_meV_per_atom": 0, "magnetic_order": "none"}, "notes_on_the_results": {"on_the_method": {"known_error": "We have no test on bands as narrow as its holes', whose masses depend strongly on the functional, and whose real carriers often hop as small polarons, while in our tests the electrons' masses of 12 semiconductors were 8% off HSE06's."}}, "run_times": {"this_property": ["r²SCAN single point with band energies, 4 runs (14 atoms, 4×4×4 k-mesh): from 3 s (bands at 1 k-point) to 10 s (bands at 107 k-points) on 4 vCPUs, summing to 26 s.", "r²SCAN single point with band energies, 3 runs (14 atoms, 4×4×4 k-mesh): from 5 s to 10 s (both of those: bands at 320 k-points) on 16 vCPUs (AMD EPYC), summing to 21 s.", "BoltzTraP2, band interpolation and Boltzmann transport (14 atoms, 7 bands, 337 irreducible k-points): 12 s on 4 vCPUs (Intel Xeon).", "Together these used 8.1 vCPU-minutes."]}}